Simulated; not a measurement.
{"formula": "Ni3Pd2Pt6", "space_group": "P-1", "property": "band gap", "method": {"name": "HSE06, without phonons or spin–orbit coupling", "program": "dft", "known_error": "In our tests HSE06 closed several narrow gaps, of up to 0.3 eV, and an optical one of 0.75 eV. A zero can also be false where the real crystal has a lower symmetry."}, "notes": ["The remaining notes are on the crystal's structure and ground state.", "r²SCAN can give a metal moments that are too large, or that the real one lacks, and can choose the wrong order."], "structure": {"cell": {"a": 4.69, "b": 6.063, "c": 6.113, "alpha": 107.61, "beta": 104.94, "gamma": 96.72}, "sites": [["Ni", "1a", 0, 0, 0], ["Ni", "2i", 0.3614, 0.2757, 0.4536], ["Pd", "2i", 0.4653, 0.0838, 0.8142], ["Pt", "2i", 0.0904, 0.8209, 0.3675], ["Pt", "2i", 0.1817, 0.6398, 0.7253], ["Pt", "2i", 0.2734, 0.4503, 0.0952]], "relaxed_in": "r²SCAN", "starting_structure": "a calculated one from the Alexandria database"}, "values": {"band_gap_eV": 0.0}, "ground_state": {"method": "r²SCAN", "program": "dft", "energy_above_hull_meV_per_atom": 64, "band_gap_eV": 0.0, "band_gap_with_spin_orbit_eV": 0.0, "magnetic_order": "ferromagnetic"}, "notes_on_the_results": {"notes": ["Neither spin has a gap at the Fermi level in HSE06."]}, "run_times": {"this_property": ["HSE06 single point with band energies (11 atoms, 96 k-points, bands at 11 k-points, spin-polarised): 2.3 min on 16 vCPUs (AMD EPYC).", "HSE06 single point (11 atoms, 96 k-points, spin-polarised): 2.3 min on 16 vCPUs (AMD EPYC).", "Together these used 73 vCPU-minutes."]}}